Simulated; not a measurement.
{"what": "The passage of one Cs atom through monolayer GaSe with one Se vacancy in the upper face.", "series": ["Metals through monolayer GaSe with one Se vacancy in the upper face (the metal changes)", "Cs through openings in monolayer GaSe (the opening changes)", "Cs through sheets with one chalcogen vacancy in the upper face (the sheet changes)"], "method": "Plane-wave PAW DFT in our DFT code, with a smooth cutoff about 450 eV, Gaussian smearing of 0.01 eV, a dipole correction and a search for lower electronic states at each minimum and top. Structures, and every value that names no other method, are from r²SCAN+rVV10 on Γ alone, at its own lattice constant. The values of HSE06+rVV10, rev-vdW-DF2, RPBE are single points at those structures, and not their own minima or saddles. HSE06's rVV10 has our DFT code's own fitted damping. RPBE has no dispersion. Each value under energies includes the change that r²SCAN+rVV10 gave on a Γ-centred 3×3 k-mesh. The periodic cell is neutral, with one guest, and the sheet free-standing, with no substrate, metal film or field. Energies are static, with no zero-point or thermal terms, and with collinear spin and no spin–orbit coupling.", "search": "The learned potential PET-MAD-S 1.6 proposed the structures: it dropped the atom on up to ten spots of each face (or of one, where they're alike) and put it at 16 random places in the sheet, all within 2.8 Å of the defect's middle, and relaxed 14 ways through, of which 3 had their minima relaxed in DFT. The minima and tops given here were then relaxed in r²SCAN+rVV10, with every atom free and the cell fixed, the tops by a climbing elastic band. The atom was also dropped into the widest channel in r²SCAN+rVV10 itself. The path is the lowest over all those hops, which may be joined through copies by symmetry. Hops that looked far lower than the highest weren't climbed. No path was tried on which the atom stays behind in place of one of the sheet's, so a lower route may exist. The landings and the path were chosen on the coarser k-mesh. In choosing the deepest minimum, one more within 0.15 eV of the lowest was also compared on the finer one.", "lab_check": "The barriers are unchecked, as we found no measured one for a metal's passage through a known opening. Against related measurements, mostly on supported sheets or bulk crystals, r²SCAN+rVV10 missed two of our marks. Taking a top under the free atom's energy plus 0.3 eV as passable, it gave 4 of 5 reported outcomes (3 of them inferred with DFT's help), but not the only one that was blocked, Au at bilayer silica. For K on graphene it gave a binding 46% (0.46 eV) stronger, and a height just over 7% lower, than those on graphite, against marks of 25% and 7%. It met our marks on 6 bond lengths in graphene's holes (1.2% off on average; 4 are EXAFS fits of N-doped carbon powders) and on adatoms' sites and magnetism (5 of 6 right, but not Co's site).", "known_errors": "The search can miss a lower path or minimum. A second one, with other random starts and twice the effort, moved 5 of 58 random cases' barriers by over 0.1 eV: one down by 0.4 eV (53%), and four up by 8 to 14%. Another learned potential led DFT to a barrier over 0.1 eV lower in 2 of 27 (by 4 to 5%), and to such a deeper minimum in 1 of 28 (by 7% of its binding). Cells about twice as large moved 10 barriers by 0.05 eV on average (1.5% of their mean, but 45% of the smallest), and their binding energies by up to 7%, though the cases that depend most on the k-mesh weren't among them. In 4 cases VASP, on the same structures, differed by up to 0.02 eV in the barrier (at most 8%) and up to 0.13 eV in the binding energy (29% of that one).", "definitions": "A minimum counts if the guest has pulled none of the sheet's atoms from its place and lies within 3.6 Å of the defect's axis, or else only where no other was found. A landing is the lowest such one that an atom dropped from that side relaxed into, which can lie within the sheet, or at which the proposed paths stopped at over 2.9 Å from the middle on that side, if the way from there has the same top. A barrier is the path's top over that landing, so it leaves out the energy to get away again afterwards. The binding energy is the free atom's and the empty sheet's, less that of the deepest minimum that counts, which needn't lie on the path. A height is over the sheet's middle plane, as that lies about the atom. The solid metal is bcc Cs. An atom is out of its place if it has lost over half of its bonds or, except at a landing, if the guest has taken its site. Such exchanges weren't searched for, and can lie much deeper.", "doubts": ["Some of these results are doubtful; see the notes after them."], "empty_sheet": {"cell": "Ga32Se31", "unstrained_lattice_constant_A": 3.751, "faces_are_alike": false, "widest_straight_channel_radius_to_the_nuclei_A": 2.03, "cell_moment_muB": {"r²SCAN+rVV10": 0.0, "HSE06+rVV10": 0.0, "rev-vdW-DF2": 0.0, "RPBE": 0.0}, "highest_filled_and_lowest_empty_level_from_the_upper_vacuum_eV": {"r²SCAN+rVV10": [-5.81, -3.96], "HSE06+rVV10": [-6.02, -3.8]}, "about": "This is the lowest form that was found from starts near the plain cut. One whose atoms have hopped to other sites could be lower.", "largest_move_as_the_opening_relaxed_A": 0.32}, "free_atom_moment_muB": {"r²SCAN+rVV10": 1.0, "HSE06+rVV10": 1.0, "rev-vdW-DF2": 1.0, "RPBE": 1.0}, "energies": {"barrier_from_above_eV": {"r²SCAN+rVV10": 5.2, "HSE06+rVV10": 4.88, "rev-vdW-DF2": 4.49, "RPBE": 4.65}, "barrier_from_below_eV": {"r²SCAN+rVV10": 5.09, "HSE06+rVV10": 4.79, "rev-vdW-DF2": 4.43, "RPBE": 4.59}, "binding_energy_eV": {"r²SCAN+rVV10": 2.62, "HSE06+rVV10": 2.52, "rev-vdW-DF2": 2.28, "RPBE": 1.87}, "top_over_the_free_atom_eV": {"r²SCAN+rVV10": 2.58, "HSE06+rVV10": 2.36, "rev-vdW-DF2": 2.22, "RPBE": 2.77}, "deepest_minimum_over_the_solid_metal_eV": {"r²SCAN+rVV10": -1.84}, "top_over_the_solid_metal_eV": {"r²SCAN+rVV10": 3.35}, "deepest_minimum_over_an_adatom_on_the_perfect_sheet_eV": {"r²SCAN+rVV10": -1.29, "HSE06+rVV10": -1.26, "rev-vdW-DF2": -0.82, "RPBE": -0.95}, "top_over_an_adatom_on_the_perfect_sheet_eV": {"r²SCAN+rVV10": 3.9, "HSE06+rVV10": 3.62, "rev-vdW-DF2": 3.67, "RPBE": 3.69}}, "agreement": {"barrier_from_above": "The 4 functionals span 0.71 eV (14% of r²SCAN+rVV10's value), and agree on the sign.", "binding_energy": "The 4 functionals span 0.75 eV (29% of r²SCAN+rVV10's value), and agree on the sign.", "top_over_the_free_atom": "The 4 functionals span 0.55 eV (21% of r²SCAN+rVV10's value), and agree on the sign."}, "rates": {"about": "log₁₀ of the passages a second of an atom at the upper landing, by Arrhenius's law with an assumed, and not calculated, attempt frequency of 10¹³ per second. It leaves out getting away on the far side, and the atom's leaving by easier ways.", "at_100_C": {"r²SCAN+rVV10": -57.2, "HSE06+rVV10": -52.9, "rev-vdW-DF2": -47.6, "RPBE": -49.8, "spread_in_decades": 9.6}, "at_400_C": {"r²SCAN+rVV10": -25.9, "HSE06+rVV10": -23.5, "rev-vdW-DF2": -20.6, "RPBE": -21.8, "spread_in_decades": 5.3}}, "landing_from_above": {"height_A": 4.62, "nearest_neighbours_A": {"Se": [3.82, 3.82], "Ga": [3.83, 3.83, 3.83]}, "guest_hirshfeld_moment_muB": 0.02, "guest_bader_charge_e": 0.87, "largest_move_of_a_sheet_atom_A": 0.45, "cell_moment_muB": {"r²SCAN+rVV10": 1.0, "HSE06+rVV10": 1.0, "rev-vdW-DF2": 1.0, "RPBE": 1.0}, "highest_filled_and_lowest_empty_level_from_the_upper_vacuum_eV": {"r²SCAN+rVV10": [-3.8, -3.24], "HSE06+rVV10": [-3.96, -3.16]}}, "landing_from_below": {"height_A": -5.18, "nearest_neighbours_A": {"Se": [3.54, 3.54, 3.56]}, "guest_hirshfeld_moment_muB": 0.0, "guest_bader_charge_e": 0.89, "largest_move_of_a_sheet_atom_A": 0.53, "cell_moment_muB": {"r²SCAN+rVV10": 1.0, "HSE06+rVV10": 1.0, "rev-vdW-DF2": 1.0, "RPBE": 1.0}, "highest_filled_and_lowest_empty_level_from_the_upper_vacuum_eV": {"r²SCAN+rVV10": [-4.92, -4.37], "HSE06+rVV10": [-5.07, -4.27]}}, "top_of_the_path": {"height_A": -2.81, "nearest_neighbours_A": {"Se": [3.04, 3.06, 3.06], "Ga": [3.79, 3.79]}, "guest_hirshfeld_moment_muB": 0.04, "guest_bader_charge_e": 0.74, "sheet_bonds_opened": ["Ga–Ga from 2.46 to 7.73 Å", "Ga–Se from 2.46 to 7.75 Å", "Ga–Se from 2.46 to 7.76 Å"], "largest_move_of_a_sheet_atom_A": 6.26, "cell_moment_muB": {"r²SCAN+rVV10": 1.0, "HSE06+rVV10": 1.0, "rev-vdW-DF2": 1.0, "RPBE": 1.0}, "highest_filled_and_lowest_empty_level_from_the_upper_vacuum_eV": {"r²SCAN+rVV10": [-5.57, -4.91], "HSE06+rVV10": [-5.74, -4.83]}, "energy_of_bending_the_sheet_alone_eV": 5.41}, "path": {"about": "From above to below, in r²SCAN+rVV10, without the finer mesh. Energies count from the landing from above, and the images' include the smearing's entropy.", "steps": [{"minimum_eV": 0.0, "height_A": 4.62, "nearest_neighbours_A": {"Se": [3.82, 3.82], "Ga": [3.83, 3.83, 3.83]}}, {"hop": "climbed", "top_eV": 1.67, "images_height_A": [4.62, 4.71, 4.81, 4.86, 4.72, 4.35], "images_eV": [0.0, 0.1, 1.33, 1.41, 1.67, 1.6], "images_cell_moment_muB": [1.0, 1.0, 1.0, 1.0, 1.0, 1.0]}, {"minimum_eV": 1.6, "height_A": 4.35, "nearest_neighbours_A": {"Se": [3.71, 3.83, 3.91], "Ga": [3.73, 3.77, 3.83]}}, {"hop": "climbed", "top_eV": 3.27, "images_height_A": [4.34, 3.86, 2.78, 1.83, 1.53, 0.17, 0.15, 0.08, -0.1], "images_eV": [1.6, 1.85, 2.79, 3.12, 3.27, 2.49, 2.53, 2.5, 2.37], "images_cell_moment_muB": [1.0, 1.0, 1.0, 1.0, 1.0, 1.0, 1.0, 1.0, 1.0]}, {"minimum_eV": 2.37, "height_A": -0.1, "nearest_neighbours_A": {"Ga": [3.42, 3.82, 3.82, 3.83, 3.83, 3.86, 3.86], "Se": [3.44, 3.44, 3.49, 3.57, 3.57]}}, {"hop": "not climbed, as it looked far lower than the highest"}, {"minimum_eV": 2.86, "height_A": -0.16, "nearest_neighbours_A": {"Se": [3.34, 3.34, 3.41, 3.61, 3.61], "Ga": [3.38, 3.77, 3.77, 3.79, 3.79, 3.82, 3.82]}}, {"hop": "climbed", "top_eV": 4.68, "images_height_A": [-0.16, -1.21, -1.89, -2.81, -3.76, -4.75, -5.0, -4.86, -4.86], "images_eV": [2.86, 3.19, 4.2, 4.68, 3.95, 2.33, 1.92, 1.77, 1.72], "images_cell_moment_muB": [1.0, 1.0, 1.0, 1.0, 1.0, 1.0, 1.0, 1.0, 1.0]}, {"minimum_eV": 1.72, "height_A": -4.86, "nearest_neighbours_A": {"Se": [3.42, 3.43, 3.7]}}, {"hop": "not climbed, as it looked far lower than the highest"}, {"minimum_eV": 1.44, "height_A": -5.2, "nearest_neighbours_A": {"Se": [3.49, 3.58, 3.65], "Ga": [3.61]}}, {"hop": "not climbed, as it looked far lower than the highest"}, {"minimum_eV": 0.08, "height_A": -5.18, "nearest_neighbours_A": {"Se": [3.54, 3.54, 3.56]}}], "crosses_this_far_from_the_axis_A": 2.1, "higher_paths_tops_eV": [5.11, 5.35]}, "structures": {"about": "Cartesian positions in Å, from r²SCAN+rVV10, of the guest and of 24 of the sheet's atoms about its way.", "cell": [[15.003, 0.0, 0.0], [-7.501, 12.993, 0.0], [0.0, 0.0, 19.0]], "empty": ["Ga -1.61 0.93 1.16", "Ga -1.81 1.04 -1.29", "Se 0.00 0.00 -2.59", "Se -1.82 3.13 2.33", "Se -1.87 3.25 -2.37", "Ga 0.00 -1.85 1.16", "Ga 0.00 -2.09 -1.29", "Se 1.80 -3.14 2.33", "Se 1.88 -3.25 -2.37", "Ga 1.61 0.93 1.16", "Ga 1.81 1.04 -1.29", "Se 3.62 0.01 2.33", "Se 3.75 -0.01 -2.37", "Ga 0.00 4.33 1.22", "Ga 0.00 4.34 -1.21", "Se 1.82 3.13 2.33", "Se 1.87 3.25 -2.37", "Ga 3.75 -2.16 1.22", "Ga 3.76 -2.17 -1.21", "Ga 5.58 1.08 1.24", "Se -3.62 0.01 2.33", "Se -3.75 -0.01 -2.37", "Se -1.80 -3.14 2.33", "Se -1.88 -3.25 -2.37"], "landing_from_above": ["Cs 0.41 -0.24 4.46", "Ga -1.22 0.71 1.13", "Ga -1.74 1.00 -1.25", "Se 0.05 -0.03 -2.63", "Se -1.77 3.07 2.32", "Se -1.85 3.23 -2.32", "Ga -0.24 -1.90 1.07", "Ga -0.01 -2.14 -1.36", "Se 1.70 -3.09 2.26", "Se 1.89 -3.29 -2.42", "Ga 1.53 1.16 1.07", "Ga 1.85 1.08 -1.36", "Se 3.52 0.07 2.26", "Se 3.79 0.00 -2.42", "Ga -0.01 4.36 1.25", "Ga 0.02 4.34 -1.19", "Se 1.87 3.26 2.37", "Se 1.88 3.31 -2.43", "Ga 3.67 -2.12 1.17", "Ga 3.74 -2.16 -1.25", "Ga 5.58 1.10 1.24", "Se -3.54 -0.01 2.32", "Se -3.72 -0.01 -2.32", "Se -1.89 -3.25 2.37", "Se -1.92 -3.28 -2.43"], "landing_from_below": ["Cs 2.06 1.19 -5.13", "Ga -1.54 1.15 1.18", "Ga -1.88 1.10 -1.27", "Se -0.05 -0.03 -2.54", "Se -1.89 3.29 2.39", "Se -1.87 3.29 -2.43", "Ga 0.22 -1.91 1.17", "Ga 0.02 -2.18 -1.28", "Se 1.90 -3.27 2.38", "Se 1.92 -3.27 -2.44", "Ga 1.16 0.67 1.28", "Ga 1.72 0.99 -1.09", "Se 3.56 -0.01 2.32", "Se 3.71 -0.01 -2.24", "Ga 0.00 4.36 1.27", "Ga -0.06 4.37 -1.17", "Se 1.77 3.10 2.32", "Se 1.85 3.22 -2.24", "Ga 3.77 -2.17 1.27", "Ga 3.76 -2.24 -1.17", "Ga 5.53 1.06 1.29", "Se -3.55 0.07 2.28", "Se -3.77 0.01 -2.43", "Se -1.72 -3.11 2.28", "Se -1.88 -3.27 -2.43"], "top_of_the_path": ["Cs 1.80 1.03 -2.77", "Ga -1.49 0.85 1.08", "Ga -1.73 0.99 -1.40", "Se -0.82 -0.47 -3.18", "Se -1.67 3.09 2.23", "Se -1.75 3.27 -2.32", "Ga -0.01 -1.72 1.08", "Ga -0.01 -2.00 -1.40", "Se 1.84 -2.99 2.23", "Se 1.96 -3.15 -2.33", "Ga 1.65 0.96 1.34", "Ga -2.98 -1.71 -4.24", "Se 3.77 0.08 2.37", "Se 4.55 -0.31 -2.76", "Ga 0.14 4.35 1.17", "Ga 0.19 4.43 -1.26", "Se 1.95 3.23 2.37", "Se 2.01 4.09 -2.76", "Ga 3.84 -2.06 1.17", "Ga 3.93 -2.05 -1.26", "Ga 5.68 1.14 1.21", "Se -3.52 0.06 2.41", "Se -3.84 0.01 -2.09", "Se -1.71 -3.08 2.41", "Se -1.91 -3.34 -2.09"]}, "notes_on_the_results": {"doubts": ["The finer k-mesh moved r²SCAN+rVV10's barrier from 4.68 to 5.20 eV, so it probably depends on the cell's size too."]}, "run_times": ["relaxation with r²SCAN+rVV10 in our DFT code (4 atoms): 10 s on 8 vCPUs (AMD EPYC).", "starting structures, relaxed by the learned potential PET-MAD-S 1.6 (63 atoms): 33 s on 4 vCPUs (AMD EPYC).", "r²SCAN+rVV10 relaxations in our DFT code, with searches for lower electronic states, 28 runs (63 to 64 atoms): 45 to 1,423 s each on 16 vCPUs (AMD EPYC, AMD EPYC 9755, Intel Xeon).", "a search for resting places and paths, by the learned potential PET-MAD-S 1.6 (64 atoms): 1,699 s on 8 vCPUs (AMD EPYC).", "r²SCAN+rVV10 climbing elastic band in our DFT code, with a search for lower electronic states at its top, 5 runs (64 atoms): 1,274 to 2,304 s each on 16 vCPUs (AMD EPYC, Intel Xeon).", "single points in our DFT code, with searches for lower electronic states, by r²SCAN+rVV10, rev-vdW-DF2, RPBE, 6 runs (1 to 64 atoms): 65 to 1,160 s each on 16 vCPUs (AMD EPYC, AMD EPYC 9755, Intel Xeon, Intel Xeon 6975P-C).", "HSE06+rVV10 single point in our DFT code, started from r²SCAN+rVV10's, with searches for lower electronic states, 3 runs (64 atoms): 36 to 41 s each on one H100.", "single points in our DFT code, with searches for lower electronic states, by r²SCAN+rVV10 (63 atoms): 467 s on 16 vCPUs (Intel Xeon).", "HSE06+rVV10 single point in our DFT code, started from r²SCAN+rVV10's, with searches for lower electronic states, 2 runs (1 to 63 atoms): 26 to 31 s each on one H200.", "r²SCAN+rVV10 relaxation of the solid metal in our DFT code (1 atoms): 25 s on 8 vCPUs (Intel Xeon)."]}